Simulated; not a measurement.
{"formula": "Fe2TiO4", "space_group": "C2/c", "property": "electric field gradients and quadrupole couplings", "method": {"name": "r²SCAN+U (U = 2.5 eV on Fe and 1.4 eV on Ti)", "program": "dft", "known_error": "In our tests on 74 crystals, none a known magnet or with a U, 83 quadrupole couplings lay typically 10% from the measured ones, but small ones can be far off, and in four salts with nearly degenerate d orbitals Fe's Mössbauer splittings were mostly 1.6 to 3 times too large."}, "notes": ["The gradients are for atoms at rest. Vzz is the tensor's principal value of largest size. A coupling is the size of eQVzz/h, for the isotope's tabulated quadrupole moment Q (Stone, IAEA, INDC(NDS)-0833, 2021). A site's number counts its element's sites in the structure's order.", "The gradients are those of the magnetic state, whose order, uneven filling of the orbitals or slight distortion can give a site a gradient or an asymmetry that the structure's symmetry forbids. Where it makes a site's atoms differ, the largest is given. An NQR line leaves out the hyperfine field of that order, which would split it.", "The remaining notes are on the crystal's structure and ground state.", "In our tests on oxides, the gap in r²SCAN with a U missed measured ones by 0.5 eV on average, and was about as often too wide as too narrow.", "r²SCAN+U can choose the wrong magnetic order, or give one to a crystal that really has none."], "caution": "The crystal's structure or ground state is in some doubt; see the notes after the results.", "values": {"sites": {"Fe1": {"Vzz_1e21_V_per_m2": 13.3, "asymmetry": 0.56}, "Fe2": {"Vzz_1e21_V_per_m2": 18.0, "asymmetry": 0.12}, "Ti": {"Vzz_1e21_V_per_m2": -3.47, "asymmetry": 0.58, "Vzz_axis": "towards a neighbouring O", "isotope": "49Ti", "quadrupole_coupling_size_MHz": 20.7, "highest_NQR_line_MHz": 4.29}, "O1": {"Vzz_1e21_V_per_m2": 2.19, "asymmetry": 0.59, "isotope": "17O", "quadrupole_coupling_size_MHz": 1.36, "highest_NQR_line_MHz": 0.384}, "O2": {"Vzz_1e21_V_per_m2": 1.82, "asymmetry": 0.12, "isotope": "17O", "quadrupole_coupling_size_MHz": 1.13, "highest_NQR_line_MHz": 0.337}}}, "structure": {"cell": {"a": 8.281, "b": 8.905, "c": 5.901, "beta": 133.9}, "sites": [["Fe", "4a", 0, 0, 0], ["Fe", "4e", 0, 0.3873, 0.25], ["Ti", "4c", 0.25, 0.25, 0], ["O", "8f", 0.0048, 0.2482, 0.53], ["O", "8f", 0.2435, 0.0313, 1.0011]], "relaxed_in": "r²SCAN+U (U = 2.5 eV on Fe and 1.4 eV on Ti)", "starting_structure": "a calculated one from the Materials Project"}, "ground_state": {"method": "r²SCAN+U", "program": "dft", "energy_above_hull_meV_per_atom": 20, "magnetic_order": "ferrimagnetic"}, "notes_on_the_results": {"notes": ["The remaining notes are on the crystal's structure and ground state.", "Another structure of this formula, one built by analogy with a form of Mn₂TiO₄, in space group P4_3, lies 15 meV per atom below the crystal.", "Another structure of this formula, in space group C2/m, lies 9 meV per atom below the crystal.", "One structure of this formula that might lie lower, Fe₂TiO₄ (from the Materials Project, space group Cm, with 56 atoms in its primitive cell), went uncalculated, so the energy above the hull may be too low.", "The lowest calculated mixture of competing phases rests on the fitted energy of Fe, with which that metal's compounds are usually off by 0.1 eV for each of its atoms, and seldom by over 0.3. Alloys and other metal-rich compounds of Fe are left out in r²SCAN+U, and one of them might lower the mixture.", "The electrons with a U may settle in several states, and this is the lowest that a search found in this cell."]}, "run_times": {"this_property": ["r²SCAN+U single point with electric field gradients (14 atoms, 252 k-points, spin-polarised): 23 s on 16 vCPUs (AMD EPYC)."]}}